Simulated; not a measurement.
{"formula": "EuP6N12H4", "space_group": "Fmm2", "property": "electric field gradients and quadrupole couplings", "method": {"name": "r²SCAN", "program": "dft", "known_error": "In our tests on 74 crystals, none a known magnet or with a U, 83 quadrupole couplings lay typically 10% from the measured ones, but small ones can be far off, and in four salts with nearly degenerate d orbitals Fe's Mössbauer splittings were mostly 1.6 to 3 times too large."}, "notes": ["The gradients are for atoms at rest. Vzz is the tensor's principal value of largest size. A coupling is the size of eQVzz/h, for the isotope's tabulated quadrupole moment Q (Stone, IAEA, INDC(NDS)-0833, 2021). A site's number counts its element's sites in the structure's order.", "Spin–orbit coupling is left out, which can move the gradients at and beside Eu. In our tests it moved some heavy elements' by next to nothing, and Bi's in Bi₂Se₃ by over half.", "We haven't compared a gradient at Eu with measurement, so the known error doesn't cover it.", "The gradients are those of the magnetic state, whose order, uneven filling of the orbitals or slight distortion can give a site a gradient or an asymmetry that the structure's symmetry forbids. Where it makes a site's atoms differ, the largest is given. An NQR line leaves out the hyperfine field of that order, which would split it.", "Our tests had no ²H, and no ¹⁴N in a molecule. Where water or a CH₃, NH₃ or NH₄ group turns, a measured coupling is an average, and can be far smaller.", "The remaining notes are on the crystal's structure and ground state.", "r²SCAN can make the volume of a compound of divalent Eu 5% too small.", "r²SCAN puts europium's filled 4f states too high, so the real gap may be much wider than r²SCAN's.", "r²SCAN can choose the wrong magnetic order, or give one to a crystal that really has none."], "caution": "The crystal's structure or ground state is in some doubt; see the notes after the results.", "structure": {"cell": {"a": 8.69, "b": 22.871, "c": 4.94}, "sites": [["Eu", "4a", 0, 0, 0.0049], ["P", "8c", 0, 0.2143, 0.4459], ["P", "16e", 0.1634, 0.0973, 0.4945], ["N", "8c", 0, 0.0715, 0.5856], ["N", "8c", 0, 0.2283, 0.1267], ["N", "16e", 0.1483, 0.1711, 0.5212], ["N", "16e", 0.1985, 0.0774, 0.1877], ["H", "16e", 0.247, 0.1911, 0.0089]], "relaxed_in": "r²SCAN", "starting_structure": "a guess, made by putting other elements into another crystal's structure, and relaxing or resizing it with learned potentials"}, "values": {"sites": {"Eu": {"Vzz_1e21_V_per_m2": -16.1, "asymmetry": 0.04, "isotope": "151Eu", "quadrupole_coupling_size_MHz": 351, "highest_NQR_line_MHz": 105}, "P1": {"Vzz_1e21_V_per_m2": -2.46, "asymmetry": 0.73}, "P2": {"Vzz_1e21_V_per_m2": 4.86, "asymmetry": 0.17}, "N1": {"Vzz_1e21_V_per_m2": 5.55, "asymmetry": 0.76, "Vzz_axis": "along a", "isotope": "14N", "quadrupole_coupling_size_MHz": 2.74, "highest_NQR_line_MHz": 2.58}, "N2": {"Vzz_1e21_V_per_m2": 6.11, "asymmetry": 0.1, "Vzz_axis": "at 24° to its shortest bond (to P)", "isotope": "14N", "quadrupole_coupling_size_MHz": 3.02, "highest_NQR_line_MHz": 2.34}, "N3": {"Vzz_1e21_V_per_m2": -8.87, "asymmetry": 0.06, "Vzz_axis": "at 82° to the line to its nearest atom, an H", "isotope": "14N", "quadrupole_coupling_size_MHz": 4.39, "highest_NQR_line_MHz": 3.35}, "N4": {"Vzz_1e21_V_per_m2": 5.54, "asymmetry": 0.45, "Vzz_axis": "at 25° to its shortest bond (to P)", "isotope": "14N", "quadrupole_coupling_size_MHz": 2.74, "highest_NQR_line_MHz": 2.36}, "H": {"Vzz_1e21_V_per_m2": 3.37, "asymmetry": 0.17, "isotope": "2H", "quadrupole_coupling_size_MHz": 0.233, "highest_NQR_line_MHz": 0.185}}}, "ground_state": {"method": "r²SCAN", "program": "dft", "energy_above_hull_meV_per_atom": 0, "magnetic_order": "ferromagnetic", "kind_of_order_is_decided_in_this_method": false}, "notes_on_the_results": {"notes": ["By Löwdin's projections, N1's p orbital along the axis of Vzz holds 1.30 electrons, and the two across it 1.61 each on average; N2's p orbital along the axis of Vzz holds 1.29 electrons, and the two across it 1.64 each on average; N3's p orbital along the axis of Vzz holds 1.78 electrons, and the two across it 1.36 each on average. These counts move charge from anions to cations, so they compare only between sites with like neighbours, and to about 0.03 electron. In our tests such counts followed large changes of a gradient, but not always those of about 10%.", "The remaining notes are on the crystal's structure and ground state.", "The magnetic order is undecided, since the lowest states are too close to rank with confidence."]}, "run_times": {"this_property": ["r²SCAN single point with electric field gradients (23 atoms, 240 k-points, spin-polarised): 74 s on 16 vCPUs (Intel Xeon).", "r²SCAN single point (23 atoms, 240 k-points, spin-polarised): 1.9 min on 16 vCPUs (Intel Xeon).", "Together these used 51 vCPU-minutes."]}}